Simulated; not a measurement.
{"film": "amorphous InGaZnO₄", "defect": "one added H", "method": "Plane-wave PAW DFT in VASP 6.6.1, with the potentials In_d, Ga_d_GW, Zn, O and H, at 450 eV, in a periodic amorphous cell of about 72 metal atoms, made self-consistent at the one k-point (¼, ¼, ¼). Each run begins with a rough one in PBEsol, which in a charged cell gives a BRMIX warning, as it starts from neutral atoms. Every run is a single point at a structure that r²SCAN relaxed in our DFT code, in a cell that a learned potential had quenched. A defect's structure is a minimum from a search about one site. It needn't be the lowest there, nor its charge the stable one. The cell has one defect for about 100 O, and a uniform background cancels any charge. Its O are matched to the perfect film's by the least movement, which also names any vacant site, and a distance from the defect is from the nearest of that site and its H. r²SCAN and LAK are meta-GGAs, and HSE06 is a screened hybrid. A shift is a core electron's binding energy, as XPS sees it, less its element's mean in the perfect cell. An initial-state shift has no hole, and is that of the depth of r²SCAN's 1s level, for the metals too. A shift with the hole comes from the cost in total energy of taking an electron from one atom's O 1s, In 3d, Ga 2p or Zn 2p shell and out of the cell, while the valence electrons relax, without spin, and the atoms and the other core electrons are held. That cost less the 1s level's depth is set against its mean over eight O, or two atoms of that metal, drawn at random from the perfect cell, and the difference is added to the initial-state shift. A defect's cell is aligned with the perfect one on the levels of the half of the atoms that lie furthest from the defect. The atoms described are any hydroxyl's O, the nearest metal to any H on metal and, where electrons are trapped, the nearby metal or pair of metals whose spheres gain most s electrons in r²SCAN. Beside an H, those must also match the metals that hold the electrons in our DFT code. If that leaves no O or no metal, the most changed one is added, which is that within 4 Å whose 1s level the defect moves most, up or down. In, Ga and Zn count as bonded to O within 2.65, 2.35 and 2.5 Å, and to H within 2.45, 2.2 and 2.25, and H to O within 1.3.", "film's_making": "The film is modelled by 8 cubic, periodic and stoichiometric cells of 168 atoms, with no surface and no hydrogen of their own. A learned potential cooled each from a melt, at 10 K/ps from 1,900 to 700 K, at no pressure. r²SCAN relaxed the cells to zero pressure, though a cube keeps a shear stress of about 1 GPa, and aged them: it put a vacancy (neutral, and +2) or a proton at each O, or a hydride beside each metal atom, relaxed, undid that and relaxed again, and kept any form that was over 0.04 eV lower with no O–O or metal–metal bond. A wider search can still find lower ones. A sputtered or ALD film isn't made so, and its structure may differ.", "known_errors": "An initial-state shift can have the wrong sign beside a defect: in our first 450 or so defects, r²SCAN's hole added 0.4 to 1.0 eV at a hydroxyl, and took 0.3 to 1.0 eV from a metal with trapped electrons, 0.2 ± 0.1 from a hydride's metal and 0.1 ± 0.2 from an O beside a vacancy. Beside a charged defect that was alone, with no free carriers, the shifts would be roughly 0.2 eV higher for each positive charge and lower for each negative one, which can be 100% of them, and that isn't added. The few drawn atoms leave the zero of the shifts with a hole unsure by about 0.04 eV, or 8% of a shift of 0.5 eV. In five defects' cells, a cutoff of 600 eV or four k-points moved r²SCAN's shifts by at most 0.01 eV, or 2% of their mean size. Between gases, such shifts were within about 5% of those of PySCF with all electrons, though each metal had only two or three gases. No larger cell was tried, and no second code has repeated a film.", "lab_check": "Against hydroxyls' measured O 1s shifts in eight crystalline hydroxides and oxyhydroxides, r²SCAN's were 14% (0.16 eV) off on average, mostly too small, which passes our bar of 25%. LAK's and HSE06's were 12% off. In amorphous InGaZnO₄, ZnGa₂O₄ and ZnAl₂O₄, seven separations of O 1s from a metal's line, less the same in that metal's own oxide, were 92% (0.23 eV) off in r²SCAN, which misses that bar, though the sources themselves scatter by 0.1 to 0.3 eV. The shifts of metal–metal bonds in GaSe and InSe had the right sign and were 33% too small, but are too few for a test. No shift at a vacancy or a hydride was checked.", "series": "XPS shifts: added H atoms in amorphous InGaZnO₄", "cell": {"name": "cell 2, site 83", "atoms_with_no_defect": "In24 Ga24 Zn24 O96", "side_Å": 12.93, "film's_density_g/cm³": 5.84}, "charge": "+1", "hydrogen_is": "a hydroxyl", "atoms_within_4_Å_of_the_defect_or_described_below,_by_their_numbers_in_this_cell,_xyz_in_Å": "H 168: 0.00 0.00 0.00; O 130: -0.12 0.98 -0.02; O 104: 0.56 -1.64 0.51; Zn 50: -0.85 1.71 -1.65; In 12: 0.65 1.74 1.76; O 78: 0.17 -1.63 -2.14; O 83: -2.39 -0.56 1.17; Ga 28: 1.84 -1.44 1.82; In 2: -1.21 -2.32 1.42; O 149: 2.13 0.32 2.20; In 5: 1.89 -2.29 -1.21; O 111: -2.58 0.94 -2.00; O 105: -0.76 0.86 3.28; Zn 63: -3.51 0.70 0.01; Ga 42: -2.46 0.53 2.61; O 126: 0.57 2.42 -2.69; O 125: 0.08 -1.88 3.22; O 115: 3.26 -1.82 0.33; Zn 64: 0.83 -0.70 -3.64; In 23: -1.10 -3.20 -1.85; O 154: 1.66 3.41 0.76", "about_this_form": ["The film doesn't go back once this defect is undone, so its changes include a lasting rearrangement."], "atoms": [{"line": "O 1s of atom 130", "is": "a hydroxyl's O", "neighbours_(and_how_many_O_each_metal_has)": "Zn at 1.93 Å (4 O), In at 2.08 Å (6 O); H at 0.986 Å", "from_the_defect_Å": 0.99, "in_the_perfect_film": "Zn at 1.87 Å (4 O), In at 2.07 Å (6 O), In at 2.18 Å (5 O), In at 2.60 Å (6 O)", "moved_from_there_Å": 0.72, "initial-state_shift_in_r²SCAN_eV": 0.14, "of_which_the_change_from_the_perfect_film_eV": 0.55, "shift_with_the_hole_eV": {"r²SCAN": 0.97, "LAK": 1.12, "HSE06": 0.97}}, {"line": "In 3d of atom 5", "is": "the most changed metal within 4 Å", "neighbours": "O at 2.07, 2.11, 2.25, 2.26, 2.27 and 2.29 Å; nearest metal Zn at 3.09 Å", "from_the_defect_Å": 3.21, "in_the_perfect_film": "O at 2.12, 2.18, 2.18, 2.20, 2.27 and 2.30 Å; nearest metal Zn at 3.08 Å", "moved_from_there_Å": 0.12, "initial-state_shift_in_r²SCAN_eV": 0.03, "of_which_the_change_from_the_perfect_film_eV": -0.35, "shift_with_the_hole_eV": {"r²SCAN": 0.01, "LAK": 0.02, "HSE06": 0.01}}], "other_atoms_within_4_Å": {"columns": "the atom (and its neighbours), its distance from the defect in Å, its initial-state shift in r²SCAN, and the change in that from the perfect film, in eV", "rows": ["O 104 (In2Ga, was In2GaZn) 1.80 -0.50 -0.37", "Zn 50 (4 O) 2.53 0.20 -0.05", "In 12 (6 O) 2.56 0.02 0.28", "O 78 (In2Zn, was In2Zn2) 2.70 -0.63 -0.83", "O 83 (InGaZn, was InGaZn2) 2.72 -0.42 -0.54", "Ga 28 (5 O, was 4 O) 2.96 -0.06 -0.15", "In 2 (6 O) 2.97 0.00 -0.14", "O 149 (In2Ga) 3.08 -0.15 0.00", "O 111 (Ga2Zn2, was Ga2Zn) 3.40 0.64 0.66", "O 105 (InGa2Zn) 3.48 0.49 0.09", "Zn 63 (5 O) 3.58 0.03 -0.01", "Ga 42 (4 O) 3.63 -0.08 -0.28", "O 126 (InGaZn) 3.66 -0.22 0.45", "O 125 (InGa3, was InGa2) 3.73 -0.09 0.07", "O 115 (InGaZn2) 3.75 0.57 -0.08", "Zn 64 (5 O, was 6 O) 3.80 -0.28 0.20", "In 23 (5 O) 3.85 -0.01 -0.17", "O 154 (In2GaZn) 3.87 0.48 0.29"]}, "initial-state_shifts_in_r²SCAN_of_the_cell's_95_O_other_than_a_hydroxyl's": {"mean_change_from_the_perfect_film_of_the_10_within_4_Å_eV": -0.03, "greatest_eV": {"here": 0.74, "at_the_same_sites_in_the_perfect_film": 0.64}, "number_over_+0.8_eV": {"here": 0, "at_the_same_sites_in_the_perfect_film": 0}}, "rough_addition_to_the_shifts_beside_the_defect_if_it_were_alone,_with_no_background_or_free_carriers,_as_a_point_charge_in_the_film's_calculated_static_permittivity_eV": 0.2, "mean_seconds_for_one_hole_on_16_vCPUs,_with_the_last_two_starting_from_r²SCAN's_orbitals": {"the start in PBEsol": 268, "r²SCAN": 470, "LAK": 594, "HSE06": 2768}, "run_times": ["r²SCAN ground state, with core levels and field gradients, in VASP, 2 runs (168 to 169 atoms): 908 to 1,333 s each on 16 vCPUs (AMD EPYC).", "single points with a core hole in r²SCAN, then LAK, then HSE06, in VASP, 2 runs (169 atoms): 3,924 to 4,278 s each on 16 vCPUs (AMD EPYC, Intel Xeon).", "LAK ground state, with core levels and field gradients, in VASP (169 atoms): 942 s on 16 vCPUs (AMD EPYC).", "HSE06 ground state, with core levels and field gradients, in VASP (169 atoms): 3,534 s on 16 vCPUs (AMD EPYC)."]}